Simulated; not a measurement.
{"material": "amorphous In₈₃Zn₁₇ oxide", "family": "amorphous oxide semiconductors", "design": {"base": "In", "second": "Zn", "second_percent": 17, "third": null, "third_percent": 0, "fourth": null, "fourth_percent": 0}, "nominal_atomic_percent": {"In": 34.37, "O": 58.59, "Zn": 7.04}, "method": "One cell of this glass, which learned potentials quenched from the melt and DFT then relaxed. One cell's values scatter about the glass's. Springs kept the hot anions from pairing. So fast a quench leaves more disorder than a real glass has, and the composition may really crystallise or unmix. VASP then calculated the cells in r²SCAN+rVV10 at one k-point, without spin. A cell counts as relaxed if no force is over 0.15 eV/Å. A learned potential proposes how the ions follow a strain or a field, and directions in which it slides are pinned. That can leave one cell's modulus a fifth too high. The moduli are Voigt's averages, an upper bound. Neighbours are counted within 1.32 times the cation's usual distance to its three nearest anions, and their means are over the cations. The mean bond length averages each kind of bond's median. The formation energy is from the elements' crystals and molecules, whose runs had their own cutoff and k-meshes, with no correction. The electrons' responses are plain r²SCAN's. ε∞ is from our DFT code, by perturbation theory on a 3×3×3 mesh, with the cells as VASP had relaxed them. The ions' part of κ is VASP's, with Born charges from a finite field at one k-point. The spectrum is VASP's, of independent electrons on a 3×3×3 mesh, with the empty bands raised by HSE06's shift. Tauc's line is fitted where α is 30,000 to 200,000 per cm, and no gap is given where it ends well below the cells' lowest transitions. The index is at 633 nm, from our DFT code's ε∞, with that spectrum's dispersion.", "check_against_measurements": {"summary": "Against measurements on dense films and bulk glasses of oxides and oxynitrides, this method's mean error, and its root-mean-square error in a change, were: density 1% low and 5% (45 cases); Young's modulus 18% low and 21% (29 cases); index 1% high and 3% (34 cases); dielectric constant κ 3% low and 37% (76 cases); Tauc gap 13% low and 23% (31 cases, and 1 with no value). Over amorphous materials of all sorts, they were 1% high and 2% for 50 bond lengths, and 1% high and 13% for 53 coordination numbers. No formation energy or thermal conductivity was compared. Those cases had ε∞ from VASP's finite field at one k-point, so the index and κ with our DFT code's ε∞ haven't been compared with measurements.", "properties": {"density": {"bar": "met", "least_change_taken_as_resolved": "12%"}, "Young's modulus": {"bar": "missed, with an error in a change of 21% (23% among films), against a bar of 11% and 64% for predicting no change", "least_change_taken_as_resolved": "26%"}, "refractive index": {"bar": "missed, with an error in a change of 4.1% among films, against a bar of 3.5% and 19% for predicting no change", "least_change_taken_as_resolved": "7%"}, "dielectric constant κ": {"bar": "missed, with an error in a change of 37% (45% among films), against a bar of 15% and 90% for predicting no change", "least_change_taken_as_resolved": "57%"}, "mean bond length": {"bar": "missed, with an error in a change of 2.7% among films, against a bar of 2% and 22% for predicting no change", "least_change_taken_as_resolved": "4%"}, "mean coordination number": {"bar": "missed, with an error in a change of 13% (15% among films), against a bar of 10% and 69% for predicting no change", "least_change_taken_as_resolved": "17%"}}}, "atoms_in_the_cell": {"In": 34, "O": 58, "Zn": 7}, "density_g_per_cm3": 6.787, "youngs_modulus_gpa": 125.558, "mean_coordination": 5.366, "mean_bond_length_angstrom": 2.136, "formation_energy_ev_per_atom": -1.743, "static_dielectric_constant": 15.594, "refractive_index": 2.237, "bulk_modulus_gpa": 122.187, "shear_modulus_gpa": 47.247, "electronic_dielectric_constant": 4.596, "hse06_gap_between_levels_at_gamma_ev": 2.008, "failures": [], "structure_from_the_learned_potential": {"cubic_cell_side_angstrom": 10.916, "positions_angstrom": {"In": [[6.454, 1.94, 8.155], [9.734, 1.796, 6.311], [1.027, 1.701, 9.145], [4.146, 5.977, 0.523], [4.138, 3.13, 2.951], [8.926, 1.425, 0.301], [8.947, 2.33, 3.263], [7.907, 9.989, 8.443], [1.397, 4.013, 0.442], [2.821, 9.961, 0.235], [9.301, 7.369, 7.569], [9.613, 5.793, 1.74], [0.426, 4.755, 6.993], [10.601, 7.242, 4.694], [0.819, 9.658, 7.522], [8.022, 4.6, 6.405], [4.727, 7.9, 2.677], [6.434, 3.933, 10.783], [1.241, 6.856, 9.719], [9.23, 4.447, 9.405], [5.95, 9.902, 10.719], [1.346, 7.415, 1.995], [2.17, 2.148, 6.103], [4.831, 5.075, 5.547], [5.935, 6.871, 8.216], [7.207, 7.118, 0.264], [0.38, 10.559, 3.453], [1.509, 4.529, 4.074], [10.06, 9.446, 0.023], [7.187, 5.668, 3.532], [3.51, 10.836, 4.669], [6.215, 10.889, 2.772], [4.009, 10.287, 7.766], [3.059, 7.476, 6.366]], "O": [[1.863, 7.898, 8.089], [9.527, 3.541, 7.513], [2.598, 9.57, 6.178], [7.72, 8.623, 6.854], [4.978, 2.993, 9.316], [2.693, 5.277, 10.082], [7.162, 9.593, 4.289], [6.032, 6.397, 1.906], [9.142, 7.664, 0.727], [9.952, 9.045, 8.789], [8.768, 7.143, 3.409], [6.774, 6.112, 5.566], [3.28, 3.705, 4.936], [5.075, 1.441, 3.85], [8.605, 4.367, 2.829], [4.618, 0.333, 0.643], [10.306, 8.844, 6.079], [4.726, 3.727, 1.017], [5.8, 10.907, 8.75], [10.752, 0.511, 10.483], [0.305, 5.91, 3.159], [3.162, 6.485, 2.258], [10.807, 3.291, 10.074], [9.703, 5.915, 6.039], [2.252, 2.148, 10.805], [8.185, 2.813, 5.127], [1.561, 6.078, 5.675], [9.681, 0.549, 4.579], [3.983, 1.039, 6.477], [4.911, 8.431, 7.178], [4.23, 5.744, 7.43], [4.521, 7.171, 4.745], [7.505, 1.456, 1.972], [7.83, 5.842, 8.209], [1.161, 8.497, 0.176], [5.703, 5.844, 10.101], [6.153, 3.456, 6.716], [6.635, 9.062, 1.634], [5.747, 4.142, 3.89], [1.971, 3.369, 7.856], [4.211, 8.339, 0.377], [4.461, 9.789, 3.268], [8.071, 10.555, 10.467], [10.627, 5.951, 8.632], [2.421, 10.634, 9.125], [8.073, 0.772, 7.229], [0.964, 8.564, 3.653], [2.17, 3.562, 2.345], [6.798, 8.329, 9.533], [9.752, 10.129, 2.037], [10.32, 2.297, 1.729], [1.855, 10.74, 1.879], [8.186, 5.143, 0.179], [0.48, 5.887, 0.589], [7.788, 2.669, 9.813], [0.415, 3.286, 5.416], [0.526, 0.877, 7.27], [1.78, 0.956, 4.399]], "Zn": [[3.617, 4.241, 8.58], [8.666, 9.924, 5.46], [6.215, 8.228, 5.517], [4.166, 2.024, 10.801], [6.24, 2.464, 5.011], [0.934, 1.293, 1.194], [8.396, 8.872, 2.614]]}}, "structure_relaxed_by_dft": {"cubic_cell_side_angstrom": 10.898, "positions_angstrom": {"In": [[6.428, 1.927, 8.13], [9.717, 1.79, 6.306], [1.031, 1.694, 9.132], [4.143, 5.969, 0.513], [4.125, 3.126, 2.944], [8.912, 1.432, 0.291], [8.938, 2.324, 3.265], [7.9, 9.971, 8.431], [1.401, 4.011, 0.44], [2.822, 9.957, 0.243], [9.284, 7.354, 7.553], [9.599, 5.783, 1.741], [0.424, 4.745, 6.988], [10.578, 7.23, 4.688], [0.815, 9.642, 7.5], [8.007, 4.582, 6.403], [4.732, 7.883, 2.682], [6.417, 3.917, 10.762], [1.239, 6.851, 9.703], [9.215, 4.437, 9.399], [5.932, 9.86, 10.682], [1.342, 7.416, 1.99], [2.169, 2.145, 6.097], [4.823, 5.052, 5.547], [5.932, 6.851, 8.191], [7.203, 7.098, 0.264], [0.384, 10.544, 3.461], [1.501, 4.521, 4.067], [10.046, 9.434, 0.028], [7.171, 5.658, 3.536], [3.513, 10.81, 4.659], [6.165, 10.89, 2.712], [4.002, 10.265, 7.753], [3.057, 7.456, 6.361]], "O": [[1.853, 7.882, 8.068], [9.519, 3.526, 7.51], [2.596, 9.552, 6.165], [7.708, 8.612, 6.834], [4.971, 2.98, 9.298], [2.688, 5.27, 10.061], [7.112, 9.603, 4.273], [6.019, 6.379, 1.902], [9.14, 7.647, 0.72], [9.942, 9.029, 8.774], [8.739, 7.142, 3.412], [6.758, 6.099, 5.577], [3.27, 3.699, 4.929], [5.052, 1.435, 3.837], [8.616, 4.365, 2.864], [4.648, 0.338, 0.669], [10.29, 8.83, 6.065], [4.708, 3.731, 1.016], [5.787, 10.88, 8.737], [10.734, 0.509, 10.459], [0.306, 5.908, 3.154], [3.158, 6.488, 2.242], [10.794, 3.285, 10.059], [9.679, 5.897, 6.026], [2.254, 2.141, 10.789], [8.165, 2.804, 5.128], [1.555, 6.067, 5.669], [9.666, 0.55, 4.571], [3.992, 1.041, 6.469], [4.904, 8.415, 7.172], [4.213, 5.737, 7.422], [4.516, 7.156, 4.734], [7.487, 1.471, 1.962], [7.821, 5.821, 8.207], [1.169, 8.496, 0.172], [5.698, 5.826, 10.073], [6.13, 3.449, 6.703], [6.625, 9.037, 1.624], [5.735, 4.134, 3.875], [1.964, 3.359, 7.849], [4.219, 8.338, 0.336], [4.414, 9.778, 3.215], [8.053, 10.539, 10.456], [10.605, 5.944, 8.621], [2.424, 10.627, 9.114], [8.054, 0.768, 7.21], [0.963, 8.552, 3.657], [2.155, 3.545, 2.341], [6.812, 8.302, 9.502], [9.75, 10.108, 2.042], [10.301, 2.3, 1.727], [1.857, 10.719, 1.887], [8.171, 5.114, 0.202], [0.478, 5.879, 0.582], [7.772, 2.661, 9.782], [0.406, 3.274, 5.404], [0.53, 0.873, 7.255], [1.779, 0.951, 4.403]], "Zn": [[3.61, 4.232, 8.567], [8.635, 9.915, 5.446], [6.203, 8.224, 5.504], [4.165, 2.013, 10.788], [6.231, 2.45, 4.99], [0.935, 1.293, 1.198], [8.372, 8.878, 2.617]]}}, "run_times": ["r²SCAN response to a field in our DFT code, 4 runs (99 atoms): 30 to 37 s each on one H100."]}